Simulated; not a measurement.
{"formula": "K2Ca(SeO3)2", "space_group": "R-3m", "property": "effective masses", "method": {"name": "r²SCAN without spin–orbit coupling or phonons, as the bare bands' conductivity masses, averaged over each edge's carriers at 300 K", "program": "The DFT code and BoltzTraP2 26.3.1", "known_error": "We have no test on bands as narrow as its holes', whose masses depend strongly on the functional, and whose real carriers often hop as small polarons, while in our tests the electrons' masses of 12 semiconductors were 8% off HSE06's."}, "notes": ["A carrier's mass is the harmonic mean over directions.", "The distance to the next band is the least at one k-point, among the states within 0.1 eV of the edge.", "Coordinates of k are in the reciprocal axes of the conventional cell.", "The remaining notes are on the crystal's structure and ground state.", "The gap in r²SCAN is typically 20 to 30% too narrow, by our tests."], "structure": {"cell": {"a": 5.77, "c": 18.984}, "sites": [["K", "6c", 0, 0, 0.1962], ["Ca", "3a", 0, 0, 0], ["Se", "6c", 0, 0, 0.3775], ["O", "18h", 0.1547, 0.8453, 0.5859]], "relaxed_in": "r²SCAN", "starting_structure": "a calculated one, made by putting other elements into a structure from the Materials Project or the Crystallography Open Database and relaxing it with the learned potential PET-OMat"}, "values": {"electron_mass_mₑ": 2.3, "electron_masses_by_direction_mₑ": {"in the ab plane": 1.6, "along c": 16}, "electron_density_of_states_mass_mₑ": 7.9, "effective_density_of_conduction_states_at_300_K_per_cm3": 5.6e+20, "conduction_bottom_at": "near k = (0.32, 0.29, 0.1)", "distance_to_the_next_conduction_band_eV": 0.32, "hole_mass_mₑ": 5.4, "hole_masses_by_direction_mₑ": {"in the ab plane": 7.0, "along c": 3.8}, "hole_density_of_states_mass_mₑ": 13, "effective_density_of_valence_states_at_300_K_per_cm3": 1.2e+21, "valence_top_at": "zone-boundary point k = (0, 0.5, 1)", "distance_to_the_next_valence_band_eV": 0.3}, "ground_state": {"method": "r²SCAN", "program": "dft", "energy_above_hull_meV_per_atom": 0, "magnetic_order": "none"}, "run_times": {"this_property": ["r²SCAN single point with band energies, 2 runs (11 atoms, 4×4×4 k-mesh): 5 s (bands at 1 k-point) and 10 s (bands at 40 k-points) on 4 vCPUs (Intel Xeon).", "r²SCAN single point with band energies, 4 runs (11 atoms, 4×4×4 k-mesh): from 8 s (bands at 263 k-points) to 13 s (bands at 320 k-points) on 16 vCPUs (Intel Xeon), summing to 44 s.", "BoltzTraP2, band interpolation and Boltzmann transport (11 atoms, 4 bands, 517 irreducible k-points): 7 s on 4 vCPUs (AMD EPYC).", "Together these used 13 vCPU-minutes."]}}